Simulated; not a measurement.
{"formula": "NbVNiRh", "space_group": "Pmmm", "property": "orbital make-up of the electronic states", "method": {"name": "r²SCAN, with Löwdin's projections of the states", "program": "our DFT code", "known_error": "In our tests on 61 crystals, our DFT code and VASP agreed within 0.05 eV on a centre and 1 point on a share nine times in ten, but another choice of orbitals often changes a share by 10 to 60% of itself, and typically moves a centre by 0.1 eV, or by 0.3 for an early metal's d and 0.7 for a metal's p."}, "notes": ["Our DFT code projects the states on free atoms' orbitals, made orthogonal by Löwdin's method, and our own script averages over energy, so counts and shares are approximate.", "A shell's centre is the mean energy of the middle 80% of its filled states, over all its element's atoms, and its marks are the means around their 10% and 90% points. Its count includes its share of the bonds, so a formally empty shell has one too.", "Energies are from the Fermi level, and states are counted down to −12 eV, or −17 for Nb 4d and V 3d. A shell may have gaps between its marks, so its centre is a mean and needn't be a level. Weight in a distant band can pull a mark far out, and the centre too.", "Densities of states are of both spins, and are converged to about 5%, except beside narrow peaks and in dips. Those at the Fermi level are averaged over about 0.1 eV, so beside a steep edge they take in its tail.", "The rest of the states lies in shells that aren't named, such as most elements' outer s, or in no orbital, as between the atoms. Most metals' empty p shells aren't projected on, so their neighbours' counts and shares take in part of that weight.", "The remaining notes are on the crystal's structure and ground state.", "r²SCAN can give a metal moments that are too large, or that the real one lacks, and can choose the wrong order."], "structure": {"cell": {"a": 3.808, "b": 3.794, "c": 3.816}, "sites": [["Nb", "1a", 0, 0, 0], ["V", "1d", 0.5, 0, 0.5], ["Ni", "1f", 0.5, 0.5, 0], ["Rh", "1g", 0, 0.5, 0.5]], "relaxed_in": "r²SCAN", "starting_structure": "a calculated one from the Alexandria database"}, "values": {"filled_shells": {"Nb 4d": {"electrons_per_atom": 4.3, "centre_eV": -2.75, "lower_mark_eV": -4.9, "upper_mark_eV": -0.6}, "V 3d": {"electrons_per_atom": 3.9, "centre_eV": -1.85, "lower_mark_eV": -4.3, "upper_mark_eV": -0.3}, "Ni 3d": {"electrons_per_atom": 8.8, "centre_eV": -2.15, "lower_mark_eV": -3.8, "upper_mark_eV": -1.0}, "Rh 4d": {"electrons_per_atom": 8.2, "centre_eV": -3.35, "lower_mark_eV": -4.8, "upper_mark_eV": -1.3}}, "states_at_the_fermi_level_per_eV_per_atom": 0.74, "mean_states_per_eV_per_atom_in_ranges_from_the_fermi_level": {"−1.5 to 0 eV": 1.15, "−0.3 to 0 eV": 0.77, "0 to 0.3 eV": 0.82, "0 to 1.5 eV": 0.91}, "shares_at_the_fermi_level_percent": {"V 3d": 36, "Nb 4d": 24, "Ni 3d": 17, "Rh 4d": 13, "the rest": 10}, "states_at_the_fermi_level_per_eV_per_atom_of_its_element": {"Nb 4d": 0.71, "V 3d": 1.07, "Ni 3d": 0.49, "Rh 4d": 0.4}}, "ground_state": {"method": "r²SCAN", "program": "our DFT code", "energy_above_hull_meV_per_atom": 71, "magnetic_order": "antiferromagnetic"}, "notes_on_the_results": {"notes": ["Within 1.5 eV of the Fermi level the density of states, per eV and atom and averaged over about 0.1 eV, is highest (1.67) at −1.15 eV. It stays above half of that from −2.98 to −0.28 eV, which reaches beyond those 1.5 eV. Within 1.5 eV of the Fermi level it is lowest (0.73) at −0.05 eV."]}, "run_times": {"this_property": ["Our DFT code, r²SCAN single point with density of states (8 atoms, 441 k-points, 2,448-point k-mesh for the density of states, spin-polarised): 44 s on 16 vCPUs (Intel Xeon)."]}}